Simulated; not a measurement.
{"formula": "CsCaInCl6", "space_group": "P312", "property": "band gap", "method": {"name": "HSE06, without phonons or spin–orbit coupling, but for the values that name the coupling", "program": "dft"}, "values": {"band_gap_eV": 5.36, "gap_type": "indirect, but nearly direct", "valence_top_at": "A", "conduction_bottom_at": "Γ", "least_direct_gap_eV": 5.38, "least_direct_gap_at": "Γ", "band_gap_with_spin_orbit_eV": 5.34}, "structure": {"cell": {"a": 6.852, "c": 7.585}, "sites": [["Cs", "1a", 0, 0, 0], ["Ca", "1d", "1/3", "2/3", 0.5], ["In", "1f", "2/3", "1/3", 0.5], ["Cl", "6l", 0.3805, 0.0214, 0.6954]], "relaxed_in": "r²SCAN+rVV10", "starting_structure": "a calculated one from the Alexandria database"}, "ground_state": {"method": "r²SCAN+rVV10", "program": "dft", "energy_above_hull_meV_per_atom": 41, "band_gap_eV": 4.51, "magnetic_order": "none"}, "notes_on_the_results": {"notes": ["The gap with spin–orbit coupling is HSE06's, less the 0.02 eV that the coupling takes from the gap in r²SCAN on this structure."], "on_the_method": {"known_error": "In our tests on ten ionic halides to which it gave 4 to 6 eV, HSE06 was 1.1 to 2.6 eV narrower than the measured band gap."}}, "run_times": {"this_property": ["HSE06 single point with band energies (9 atoms, 3×3×3 k-mesh, bands at 4 k-points): 43 s on 16 vCPUs (Intel Xeon).", "r²SCAN single point, 2 runs (9 atoms): 12 s (48 k-points) and 23 s (150 k-points) on 4 vCPUs (Intel Xeon).", "r²SCAN single point with band energies, 2 runs (9 atoms, 48 k-points): 20 s (bands at 25 k-points) and 23 s (bands at 34 k-points) on 4 vCPUs (Intel Xeon).", "r²SCAN+SOC single point with band energies (9 atoms, 48 k-points, with a search for the band edges over many further k-points): 21 s on 16 vCPUs (AMD EPYC).", "Together these used 22 vCPU-minutes.", "Of these, the runs added for a study of the band edges with spin–orbit coupling (methods run: r²SCAN, r²SCAN+SOC) used 11 vCPU-minutes.", "A calculation may also rest on runs that weren't added for it."]}}